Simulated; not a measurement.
{"formula": "Cs2PbBr3F", "space_group": "Immm", "property": "Bader charges", "method": {"name": "r²SCAN+rVV10, with Bader's analysis of the density", "program": "our DFT code", "known_error": "In our tests on over 100 crystals, our DFT code's and VASP's mean charges of an element differed by 0.01 e in the median, and by about 0.3 e at most, in perchlorates, where our DFT code's match a calculation with all the electrons."}, "notes": ["Sites are numbered by element in the order of the structure's list, and are given only where an element's atoms differ by 0.05 e or more.", "A Bader charge is not an oxidation state: in a salt it's usually smaller, and in an alloy it also counts how the atoms share the space.", "Our own script averages the atoms' charges, and gives any maximum of the density on a bond between two like atoms of a non-metal or metalloid to those atoms.", "The values leave out spin–orbit coupling.", "The remaining notes are on the crystal's structure and ground state.", "Without spin–orbit coupling, the gap in r²SCAN+rVV10 of a halide of Tl or Pb is typically about 10% too narrow.", "With spin–orbit coupling a gap in r²SCAN+rVV10 is usually too narrow, so it needn't be nearer the real one than the gap without."], "values": {"mean_charges_e": {"Cs": 0.86, "Pb": 1.34, "Br": -0.75, "F": -0.82}, "charges_of_unlike_sites_e": {"Br1": -0.7, "Br2": -0.77}, "mean_basin_volumes_Å3": {"Cs": 40.6, "Pb": 23.4, "Br": 43.9, "F": 20.3}}, "structure": {"cell": {"a": 4.744, "b": 5.906, "c": 18.714}, "sites": [["Cs", "4i", 0, 0, 0.3539], ["Pb", "2a", 0, 0, 0], ["Br", "2d", 0.5, 0, 0.5], ["Br", "4i", 0, 0, 0.1636], ["F", "2b", 0, 0.5, 0.5]], "relaxed_in": "r²SCAN+rVV10", "starting_structure": "a calculated one from the Alexandria database"}, "ground_state": {"method": "r²SCAN+rVV10", "program": "our DFT code", "energy_above_hull_meV_per_atom": 63, "magnetic_order": "none"}, "notes_on_the_results": {"notes": ["The basins leave out 2% of the cell, where the density is under 0.001 electrons per bohr³."]}, "run_times": {"this_property": ["Our DFT code, r²SCAN+rVV10 single point with Bader charges (7 atoms, 200 k-points): 16 s on 4 vCPUs (Intel Xeon)."]}}